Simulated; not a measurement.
{"formula": "Y2GeBr2", "space_group": "P-3m1", "property": "band gap", "method": {"name": "HSE06, without phonons or spin–orbit coupling, but for the values that name the coupling", "program": "dft", "known_error": "In our tests on 27 semiconductors to which it gave under 1 eV, HSE06 missed the measured gap by 0.2 eV on average."}, "notes": ["In our tests on 16 gaps under 4 eV, HSE06 with the coupling was 0.2 eV narrower than measured on average, and it can be 1 eV narrower in an ionic crystal."], "values": {"band_gap_eV": 0.49, "gap_type": "indirect", "valence_top_at": "Γ", "conduction_bottom_at": "M", "least_direct_gap_eV": 0.97, "least_direct_gap_at": "M", "band_gap_with_spin_orbit_eV": 0.43}, "structure": {"cell": {"a": 4.119, "c": 9.796}, "sites": [["Y", "2d", "1/3", "2/3", 0.1621], ["Ge", "1a", 0, 0, 0], ["Br", "2d", "1/3", "2/3", 0.6594]], "relaxed_in": "r²SCAN+rVV10", "starting_structure": "a calculated one from the Alexandria database"}, "ground_state": {"method": "r²SCAN+rVV10", "program": "dft", "energy_above_hull_meV_per_atom": 0, "band_gap_eV": 0.3, "magnetic_order": "none"}, "notes_on_the_results": {"notes": ["The gap with spin–orbit coupling is HSE06's, less the 0.06 eV that the coupling takes from the gap in r²SCAN on this structure."]}, "run_times": {"this_property": ["HSE06 single point with band energies, 2 runs (5 atoms, 144 k-points): 12 s (bands at 2 k-points) and 34 s (bands at 6 k-points) on 16 vCPUs.", "r²SCAN single point, 2 runs (5 atoms): 5 s (72 k-points) and 7 s (243 k-points) on 4 vCPUs (Intel Xeon).", "r²SCAN single point with band energies, 2 runs (5 atoms, 243 k-points): 5 s (bands at 26 k-points) and 8 s (bands at 111 k-points) on 4 vCPUs (Intel Xeon).", "r²SCAN+SOC single point with band energies (5 atoms, 144 k-points, with a search for the band edges over many further k-points): 5 s on 16 vCPUs (Intel Xeon).", "Together these used 15 vCPU-minutes.", "Of these, the runs added for a study of the band edges with spin–orbit coupling (methods run: r²SCAN, r²SCAN+SOC) used 3.0 vCPU-minutes.", "A calculation may also rest on runs that weren't added for it."]}}